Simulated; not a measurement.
{"formula": "FeNi2", "space_group": "I4_1/amd", "property": "magnetic ground state among collinear orders", "method": {"name": "r²SCAN", "program": "dft", "known_error": "On metals of V to Ni other than oxides and halides in our tests, it told rightly whether a magnet has a net moment or is an antiferromagnet in 82 of 96, made strong magnets' net moments 14% too large on average, and gave moments to 13 of 22 that have no magnetic order. Its competing phases and elements may have used one too. Put on one zero, their energies agreed within 0.13 meV per atom in nine of ten, but about one magnetic run in fifty ended in another state."}, "notes": ["The moments are spins alone, and a site's is that within a sphere whose radius is about 0.4 of its atom's shortest bond.", "A label such as Ni1 counts that element's sites, in the structure's order.", "Moments that are too large can reverse the polarisation's sign, as they do in iron.", "r²SCAN puts the magnetic metals Cr, Fe and Co too low in energy beside many of their compounds, so one that has been made can seem unstable, most of all where that element is among its competing phases.", "In our tests r²SCAN made most magnetic metals' net moments too large, a few by over half. A weak moment can be several times too large, and even a large one may not be real."], "caution": "Some of these results are doubtful; see the notes after them.", "structure": {"origin_choice": 2, "cell": {"a": 3.523, "c": 21.236}, "sites": [["Fe", "8e", 0, 0.25, 0.2932], ["Ni", "8e", 0, 0.25, 0.125], ["Ni", "8e", 0, 0.25, 0.7921]], "relaxed_in": "r²SCAN", "starting_structure": "a calculated one from the Alexandria database"}, "values": {"magnetic_order": "ferromagnetic", "kind_of_order_is_decided_in_this_method": true, "net_moment_μB_per_formula_unit": 4.45, "magnetisation_T": 1.57, "site_moments_μB": {"Fe": 3.08, "Ni1": 0.81, "Ni2": 0.8}, "spin_polarisation_at_fermi_level_percent": -71, "list_of_orders": [{"order": "parallel spins", "energy_meV_per_magnetic_atom": 0}, {"order": "spins opposed in none of the Fe–Fe pairs at 2.55 Å and all at 3.48 Å", "energy_meV_per_magnetic_atom": 77}, {"order": "spins opposed in all of the Fe–Fe pairs at 2.55 Å and none at 3.48 Å", "energy_meV_per_magnetic_atom": 92}, {"order": "spins opposed in 1/4 of the Fe–Fe pairs at 2.55 Å and half at 3.48 Å", "energy_meV_per_magnetic_atom": 97}]}, "measured": ["Measured on FeNi2 (alloy, Fm-3m): saturation moment per atom 1.444 μB (2 K, SQUID)."], "ground_state": {"method": "r²SCAN", "program": "dft", "energy_above_hull_meV_per_atom": 15}, "notes_on_the_results": {"notes": ["By their coarse meshes of k-points, the list's energies can be several meV off.", "The polarisation is averaged over about 0.1 eV, and is negative since it favours the minority spin.", "This is the lowest state found from 13 collinear starts. The list's distances and energies, per Fe or Ni atom, are from rougher runs with fewer k-points, on the structure relaxed from parallel spins. With the two compared states relaxed and with the full k-points, the best other state lies 74 meV per Fe or Ni atom higher. The list leaves out further states, from +110 up."]}}